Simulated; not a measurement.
{"material": "amorphous As₂₇Ge₅Se₆₈", "family": "selector and phase-change alloys", "design": {"base": "Se", "second": "Ge", "second_percent": 5, "third": "As", "third_percent": 27, "fourth": null, "fourth_percent": 0}, "nominal_atomic_percent": {"As": 27.0, "Ge": 5.0, "Se": 68.0}, "method": "One cell of this glass, which learned potentials quenched from the melt and DFT then relaxed. One cell's values scatter about the glass's. The melts were cooled under a load, which was chosen to bring six trial glasses near their measured densities. So fast a quench leaves more disorder than a real glass has, and the composition may really crystallise or unmix. VASP then calculated the cells in r²SCAN+rVV10 at one k-point, without spin. A learned potential proposes how the ions follow a strain or a field, and directions in which it slides are pinned. That can leave one cell's modulus a fifth too high. The moduli are Voigt's averages, an upper bound. Neighbours are counted within 0.4 Å of the sum of their covalent radii but not across four-membered rings, and their means are over the atoms. The mean bond length averages each kind of bond's median. The formation energy is from the elements' crystals and molecules, with no correction. The electrons' responses are plain r²SCAN's. The spectrum is of independent electrons on a finer mesh, with the empty bands raised by HSE06's shift. Tauc's line is fitted where α is 100,000 to 400,000 per cm. The index is at 1550 nm, from that spectrum alone. The index leaves out the defects' absorption, below the Tauc gap or under 0.25 eV in r²SCAN. A nearly gapless cell's index can be a fifth from the others'.", "check_against_measurements": {"summary": "Against measurements on chalcogenide films and glasses, this method's mean error, and its root-mean-square error in a change, were: density 3% low and 4% (32 cases, and 1 with no value); Young's modulus 14% low and 20% (32 cases); index 7% high and 11% (18 cases); dielectric constant κ 4% high and 24% (8 cases, and 2 with no value); Tauc gap 22% low and 29% (27 cases). Over amorphous materials of all sorts, they were 1% high and 2% for 50 bond lengths, and 1% high and 13% for 53 coordination numbers. Between like materials the Tauc gap did no better than predicting no change. There were too few cases to judge dielectric constant κ. No formation energy or thermal conductivity was compared.", "properties": {"density": {"bar": "met", "least_change_taken_as_resolved": "10%"}, "Young's modulus": {"bar": "missed, with an error in a change of 20%, against a bar of 13% and 44% for predicting no change", "least_change_taken_as_resolved": "22%"}, "refractive index": {"bar": "missed, with an error in a change of 11%, against a bar of 3.5% and 22% for predicting no change", "least_change_taken_as_resolved": "13%"}, "mean bond length": {"bar": "missed, with an error in a change of 2.7% among films, against a bar of 2% and 22% for predicting no change", "least_change_taken_as_resolved": "4%"}, "mean coordination number": {"bar": "missed, with an error in a change of 13% (15% among films), against a bar of 10% and 69% for predicting no change", "least_change_taken_as_resolved": "17%"}}, "failed": {"Tauc gap, between like materials": "an error in a change of 29%, against a bar of 9% and 24% for predicting no change"}}, "atoms_in_the_cell": {"As": 26, "Ge": 5, "Se": 66}, "density_g_per_cm3": 4.149, "youngs_modulus_gpa": 12.006, "mean_coordination": 2.351, "mean_bond_length_angstrom": 2.404, "formation_energy_ev_per_atom": -0.039, "static_dielectric_constant": 9.632, "refractive_index": 2.642, "tauc_gap_ev": 1.709, "bulk_modulus_gpa": 10.234, "shear_modulus_gpa": 4.602, "electronic_dielectric_constant": 6.682, "hse06_gap_between_levels_at_gamma_ev": 1.957, "failures": [], "structure_from_the_learned_potential": {"cubic_cell_side_angstrom": 14.54, "positions_angstrom": {"As": [[5.271, 4.258, 8.85], [11.668, 3.605, 4.412], [2.999, 13.629, 0.614], [4.313, 10.712, 0.988], [9.952, 13.54, 13.027], [2.841, 12.678, 10.111], [5.156, 6.058, 12.085], [8.278, 0.355, 7.787], [7.405, 1.473, 0.793], [1.676, 11.392, 2.928], [1.984, 2.117, 0.449], [5.135, 0.847, 8.997], [13.092, 10.959, 4.941], [9.062, 9.173, 13.401], [9.985, 0.691, 3.286], [13.966, 10.089, 7.093], [13.994, 4.513, 12.069], [7.042, 13.666, 11.305], [12.808, 2.95, 7.524], [7.767, 3.969, 3.034], [0.995, 6.953, 10.135], [13.762, 12.264, 13.494], [3.236, 5.473, 5.01], [10.33, 6.054, 13.158], [1.612, 5.58, 1.632], [0.91, 10.095, 11.28]], "Ge": [[14.082, 0.799, 11.598], [9.871, 12.762, 6.109], [4.802, 5.121, 0.902], [5.569, 11.038, 9.574], [1.408, 7.325, 7.68]], "Se": [[1.603, 0.413, 2.105], [7.652, 13.544, 5.849], [7.654, 8.225, 10.251], [3.017, 8.819, 6.635], [7.244, 5.975, 10.812], [12.643, 4.999, 8.811], [7.69, 12.516, 13.306], [7.011, 9.388, 3.256], [13.841, 7.739, 6.632], [11.08, 13.23, 4.104], [10.589, 11.62, 11.631], [3.964, 2.555, 7.739], [3.633, 5.029, 10.536], [12.011, 3.952, 10.831], [3.341, 9.688, 2.919], [14.357, 9.883, 3.235], [3.281, 6.855, 0.389], [0.989, 13.69, 12.666], [7.735, 12.004, 9.655], [2.056, 5.108, 7.061], [8.836, 10.83, 3.338], [3.377, 0.43, 10.574], [13.958, 0.068, 9.28], [11.852, 10.564, 8.206], [4.898, 12.882, 1.909], [13.64, 4.221, 5.656], [12.867, 12.047, 11.238], [6.382, 2.577, 10.189], [6.264, 5.847, 2.588], [14.267, 13.064, 5.076], [4.134, 12.196, 8.086], [9.029, 0.505, 11.375], [10.52, 14.055, 8.002], [8.698, 14.136, 1.581], [10.082, 10.435, 6.673], [10.881, 6.99, 4.942], [3.154, 3.675, 2.092], [8.889, 3.384, 0.968], [8.545, 7.028, 5.242], [6.365, 9.496, 0.995], [13.19, 2.238, 3.163], [0.508, 10.215, 13.664], [4.372, 11.44, 11.609], [12.189, 1.004, 12.854], [1.934, 12.254, 5.146], [10.754, 10.441, 0.199], [5.808, 8.804, 8.81], [10.599, 9.598, 2.36], [11.403, 5.639, 3.103], [9.289, 2.302, 6.769], [13.779, 8.568, 10.473], [0.987, 2.706, 11.689], [12.97, 4.039, 14.187], [8.79, 7.155, 0.138], [1.453, 6.554, 3.796], [0.341, 1.861, 8.089], [7.385, 3.681, 6.465], [10.494, 8.047, 11.812], [8.108, 5.785, 7.189], [5.669, 4.122, 13.485], [11.759, 1.032, 1.71], [12.474, 6.359, 14.264], [4.587, 7.278, 5.816], [2.607, 8.379, 11.188], [3.976, 1.092, 14.183], [6.236, 2.102, 2.825]]}}, "structure_relaxed_by_dft": {"cubic_cell_side_angstrom": 14.44, "positions_angstrom": {"As": [[5.173, 4.189, 9.109], [11.381, 3.722, 4.334], [3.113, 13.743, 14.383], [4.256, 10.98, 0.977], [9.858, 13.333, 13.045], [2.987, 12.033, 9.2], [5.431, 6.118, 12.247], [8.055, 0.154, 7.647], [7.39, 1.632, 0.976], [1.639, 11.729, 3.172], [2.26, 2.527, 13.98], [4.898, 0.895, 8.423], [13.085, 11.138, 5.197], [9.186, 9.073, 13.51], [9.941, 0.623, 3.306], [13.814, 10.19, 7.381], [13.928, 4.361, 12.245], [7.16, 13.5, 11.05], [12.487, 3.297, 7.529], [7.792, 4.113, 3.333], [1.061, 6.709, 10.092], [14.011, 12.157, 13.38], [3.144, 5.578, 4.923], [10.157, 5.809, 13.357], [1.649, 5.423, 1.502], [0.997, 9.873, 11.125]], "Ge": [[14.039, 0.589, 11.342], [9.801, 12.54, 5.962], [4.893, 5.18, 1.125], [5.919, 10.76, 9.288], [1.189, 7.314, 7.655]], "Se": [[1.327, 0.744, 0.819], [7.536, 13.176, 5.72], [7.941, 7.935, 10.159], [2.68, 8.899, 6.639], [7.422, 5.758, 10.885], [12.533, 5.326, 8.875], [7.529, 12.485, 13.187], [6.825, 9.437, 3.346], [13.51, 7.907, 6.703], [11.06, 13.031, 3.985], [10.565, 11.298, 11.812], [3.559, 2.832, 7.904], [3.744, 4.971, 10.923], [11.97, 4.208, 10.871], [3.322, 10.034, 2.955], [0.072, 9.97, 3.713], [3.339, 6.804, 0.376], [1.162, 13.281, 11.932], [8.042, 11.712, 9.608], [1.863, 5.164, 6.91], [8.742, 10.769, 3.429], [2.916, 14.428, 9.419], [13.554, 0.219, 9.021], [11.659, 10.601, 8.407], [4.675, 13.262, 1.735], [13.315, 4.437, 5.584], [12.799, 11.783, 11.285], [6.136, 2.184, 10.08], [6.304, 5.994, 2.828], [14.209, 13.285, 5.305], [4.759, 11.878, 7.548], [9.219, 0.336, 11.232], [10.403, 14.028, 7.718], [8.532, 14.056, 1.655], [10.051, 10.28, 6.722], [10.535, 6.854, 5.248], [3.273, 3.664, 2.059], [9.031, 3.394, 1.34], [8.211, 6.987, 5.497], [6.237, 9.607, 1.086], [13.001, 2.311, 3.256], [0.849, 10.113, 13.534], [4.431, 11.342, 11.076], [12.369, 0.673, 12.895], [2.012, 12.603, 5.398], [10.843, 10.267, 0.494], [6.139, 8.492, 8.648], [10.512, 9.407, 2.626], [10.971, 5.844, 3.153], [8.843, 2.176, 6.572], [13.737, 8.235, 10.669], [1.007, 2.549, 11.465], [12.618, 3.386, 14.007], [8.733, 7.099, 0.385], [1.312, 6.46, 3.631], [0.074, 2.09, 7.998], [6.906, 3.524, 6.285], [10.614, 7.793, 12.04], [7.619, 5.561, 7.247], [5.995, 4.252, 13.683], [11.749, 0.989, 1.747], [12.231, 5.709, 0.213], [4.334, 7.488, 5.759], [2.749, 8.206, 10.929], [4.183, 1.254, 13.404], [6.279, 2.228, 3.064]]}}, "run_times": ["melt and quench on a learned NEP in LAMMPS, and an anneal on PET-MAD-S 1.6, 6 runs (97 to 103 atoms): 691 to 1,163 s each on 4 vCPUs (AMD EPYC, Intel Xeon).", "r²SCAN+rVV10 relaxation in VASP, 6 runs (97 to 103 atoms): 729 to 2,267 s each on 16 vCPUs (AMD EPYC, Intel Xeon).", "r²SCAN response to a field in VASP, 2 runs (97 atoms): 2,152 to 2,658 s each on 16 vCPUs (AMD EPYC).", "r²SCAN+rVV10 force constants in VASP, 2 runs (97 atoms): 499 to 750 s each on 16 vCPUs (AMD EPYC, Intel Xeon).", "r²SCAN+rVV10 elastic constants in VASP, 6 runs (97 to 103 atoms): 673 to 1,186 s each on 16 vCPUs (AMD EPYC, Intel Xeon).", "HSE06 levels in VASP, 4 runs (97 to 103 atoms): 145 to 1,583 s each on 16 vCPUs (AMD EPYC, Intel Xeon).", "r²SCAN optical spectrum in VASP, 4 runs (97 to 103 atoms): 398 to 775 s each on 16 vCPUs (AMD EPYC, Intel Xeon).", "r²SCAN response to a field in VASP, with no result, 2 runs: 87 to 113 s each on 16 vCPUs (AMD EPYC, Intel Xeon)."]}